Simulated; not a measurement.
{"formula": "Tl2TcCl2F4", "space_group": "C2/m", "property": "a calculation that gave no result", "of": {"calculation": "magnetocrystalline anisotropy", "settings": {"functional": "r2SCAN", "self-consistent": false}}, "method": {"name": "magnetocrystalline anisotropy, for the crystal as relaxed in r²SCAN", "program": "dft"}, "notes": ["The remaining notes are on the crystal's structure and ground state.", "r²SCAN can choose the wrong magnetic order, or give one to a crystal that really has none."], "caution": "The crystal's structure or ground state is in some doubt; see the notes after the results.", "structure": {"cell": {"a": 11.547, "b": 6.205, "c": 5.188, "beta": 93.29}, "sites": [["Tl", "4i", 0.3609, 0, 0.3304], ["Tc", "2a", 0, 0, 0], ["Cl", "4i", 0.1838, 0, 0.8178], ["F", "8j", 0.0539, 0.2281, 0.2338]], "relaxed_in": "r²SCAN", "starting_structure": "a calculated one from the Alexandria database"}, "ground_state": {"method": "r²SCAN", "program": "dft", "energy_above_hull_meV_per_atom": 31, "magnetic_order": "antiferromagnetic"}, "notes_on_the_results": {"notes": ["The anisotropy is not settled, since second variation couldn't be solved, and self-consistent runs alone aren't made for an order of so low a symmetry. The finest k-mesh has 30 points, with a smearing of 0.05 eV.", "The remaining notes are on the crystal's structure and ground state.", "Without a U, the gap in r²SCAN of a compound with moments on an open d shell can be several times too narrow."]}, "run_times": {"this_calculation": ["r²SCAN single point with force-theorem magnetic anisotropy, stopped by an error (18 atoms, 30 k-points, spin-polarised): 1.9 min on 16 vCPUs (Intel Xeon).", "r²SCAN single point (18 atoms, 30 k-points, spin-polarised): 47 s on 4 vCPUs (Intel Xeon).", "pymatgen, Ewald sums of magnetic dipoles: 1 s on 4 vCPUs (Intel Xeon).", "Together these used 34 vCPU-minutes."]}}